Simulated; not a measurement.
{"formula": "CaScZn10", "space_group": "Pmmm", "property": "orbital make-up of the electronic states", "method": {"name": "r²SCAN, with Löwdin's projections of the states", "program": "our DFT code", "known_error": "In our tests on 61 crystals, our DFT code and VASP agreed within 0.05 eV on a centre and 1 point on a share nine times in ten, but another choice of orbitals often changes a share by 10 to 60% of itself, and typically moves a centre by 0.1 eV, or by 0.3 for an early metal's d and 0.7 for a metal's p."}, "notes": ["Our DFT code projects the states on free atoms' orbitals, made orthogonal by Löwdin's method, and our own script averages over energy, so counts and shares are approximate.", "A shell's centre is the mean energy of the middle 80% of its filled states, over all its element's atoms, and its marks are the means around their 10% and 90% points. Its count includes its share of the bonds, so a formally empty shell has one too.", "In our tests against measurement (in arXiv:1505.05245 and arXiv:2007.11150), r²SCAN put the d states of Zn and Cd 1.6 to 3.2 eV too high.", "Energies are from the Fermi level, and states are counted down to −17 eV. A shell may have gaps between its marks, so its centre is a mean and needn't be a level. Weight in a distant band can pull a mark far out, and the centre too.", "Densities of states are of both spins, and are converged to about 5%, except beside narrow peaks and in dips. Those at the Fermi level are averaged over about 0.1 eV, so beside a steep edge they take in its tail.", "The empty d shell of Ca is projected on for the shares, and not for the counts.", "The d shells of Ca and Sc are wide enough to take in part of the neighbours' states, so their weight in the filled states and at the Fermi level can be too high."], "caution": "Some of these results are doubtful; see the notes after them.", "values": {"filled_shells": {"Sc 3d": {"electrons_per_atom": 2.3, "centre_eV": -1.56, "lower_mark_eV": -5.7, "upper_mark_eV": -0.2}, "Zn 3d": {"electrons_per_atom": 10.0, "centre_eV": -7.76, "lower_mark_eV": -8.5, "upper_mark_eV": -7.2}}, "states_at_the_fermi_level_per_eV_per_atom": 0.32, "mean_states_per_eV_per_atom_in_ranges_from_the_fermi_level": {"−1.5 to 0 eV": 0.36, "−0.3 to 0 eV": 0.33, "0 to 0.3 eV": 0.3, "0 to 1.5 eV": 0.3}, "shares_at_the_fermi_level_percent": {"Sc 3d": 30, "Ca 3d": 13, "Zn 3d": 2, "the rest": 55}, "states_at_the_fermi_level_per_eV_per_atom_of_its_element": {"Ca 3d": 0.52, "Sc 3d": 1.14, "Zn 3d": 0.008}}, "structure": {"cell": {"a": 4.141, "b": 5.222, "c": 9.041}, "sites": [["Ca", "1a", 0, 0, 0], ["Sc", "1g", 0, 0.5, 0.5], ["Zn", "1d", 0.5, 0, 0.5], ["Zn", "1f", 0.5, 0.5, 0], ["Zn", "2q", 0, 0, 0.3393], ["Zn", "2r", 0, 0.5, 0.1733], ["Zn", "4v", 0.5, 0.2549, 0.2579]], "relaxed_in": "r²SCAN", "starting_structure": "a calculated one from the Alexandria database"}, "ground_state": {"method": "r²SCAN", "program": "our DFT code", "energy_above_hull_meV_per_atom": 14, "magnetic_order": "none"}, "notes_on_the_results": {"notes": ["Within 1.5 eV of the Fermi level the density of states, per eV and atom and averaged over about 0.1 eV, is highest (0.49) at the upper end of that range. Within 1.5 eV of the Fermi level it is lowest (0.25) at +0.80 eV.", "The rest of the states lies in shells that aren't named, such as most elements' outer s, or in no orbital, as between the atoms. At the Fermi level it is so large that the named shells are a poor description. Most metals' empty p shells aren't projected on, so their neighbours' counts and shares take in part of that weight."]}, "run_times": {"this_property": ["Our DFT code, r²SCAN single point with density of states, 2 runs (12 atoms, 252 k-points, 1,664-point k-mesh for the density of states): 35 to 36 s each on 16 vCPUs (AMD EPYC).", "Of these, the runs added for the analysis of the shells (methods run: r²SCAN) used 9.6 vCPU-minutes.", "Of these, the runs added for the analysis of the Fermi level (methods run: r²SCAN) used 9.3 vCPU-minutes.", "A calculation may also rest on runs that weren't added for it."]}}